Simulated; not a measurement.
{"material": "amorphous SiO₂/largely crystalline HfO₂ with an oxide layer of 50% Ce and 50% Sr", "family": "dipole layers between amorphous silica and largely crystalline hafnia", "design": {"dopant": "Sr", "codopant": "Ce", "share": 50}, "added_cations_1e14_per_cm2": {"Ce": 3.63, "Sr": 3.63}, "method": "Learned potentials made this structure. NEP89 quenched the two films, and PET-MAD relaxed them, and then, with every mass set to 25 u, melted the middle of the stack at 5000 K, held it at 3200 K for 4.5 ps, cooled it to 1400 K in 9 ps and then to 100 K, and relaxed it. r²SCAN at 500 eV (PAW, Γ point, dipole correction) then relaxed it for up to 12 steps, towards 0.12 eV/Å. Atoms tagged 0 stayed where the potentials put them, and those tagged 2 moved as one body. The undoped stacks' and crystalline oxides' values were calculated beforehand in the DFT code, with the same PAW files. A threshold shift is the vacuum step of a blank, which is the same stack with a layer of HfO₂, less this stack's.", "check_against_measurements": "This method missed its check: for six elements, differences between mean shifts were 0.32 V off, where 0.25 was allowed and predicting no change gives 0.44. That supports a large change's direction, and not its size. The other quantities are unchecked. No measured shift was compared for Ce. Measured with Sr alone, in other stacks: the most negative of five caps of unknown dose (Kirsch et al., Applied Physics Letters, 2008), whose shifts were 0.25 to 0.6 V in size (Sivasubramani et al., VLSI Symposium 2007).", "limits": "There is no silicon channel, gate metal or fixed charge, and the layer was put at the interface by hand. The potentials have no explicit long-range electrostatics. PET-MAD's energies favour large dipoles more than r²SCAN's do, so it probably exaggerates differences between layers. The slab's free faces can set its gap. The melt's height is fixed by an assumed volume for each oxide, which the added thickness mostly repeats.", "note": "This is one small glass. Its step scatters from glass to glass by 0.6 to 1.2 V, depending on the layer, so only the mean of many is a prediction. A state's shares are as the DFT code divides it among the atoms, and another division would give other shares.", "zero_of_the_shifts": "The blank only adds HfO₂ to HfO₂, which should shift nothing, yet its vacuum step lies 0.26 ± 0.05 V from that of the stack with no layer, for an unknown cause. So the zero of these shifts is unsure by about that much, and those from the blank were mostly more negative than the measured ones.", "threshold_shift_of_all_cells_V": {"mean": -0.709, "standard_error": 0.071, "cells": 123, "mean_from_the_stack_with_no_layer": -0.44}, "r2SCAN": {"vacuum_step_hafnia_less_silica_eV": -0.122, "slab_gap_eV": 0.839, "highest_filled_state_shares": {"O": 0.94, "Si": 0.0, "Hf": 0.05, "Ce": 0.01, "Sr": 0.0}, "lowest_empty_state_shares": {"O": 0.04, "Si": 0.0, "Hf": 0.0, "Ce": 0.96, "Sr": 0.0}, "threshold_shift_V": -1.167, "largest_force_left_eV_per_angstrom": 0.143, "dopants": {"Ce": {"effective_coordination_number": 4.63, "oxygen_bond_angstrom": 2.217, "share_of_its_oxygens_on_Si": 0.5, "share_of_its_oxygens_on_Hf": 0.6}, "Sr": {"effective_coordination_number": 5.67, "oxygen_bond_angstrom": 2.554, "share_of_its_oxygens_on_Si": 0.42, "share_of_its_oxygens_on_Hf": 0.69}}, "Si_O_Si_bridges": 38, "oxygens_on_one_Si": 20, "O_O_bonds": 0}, "structure_from_the_learned_potentials": {"cell_angstrom": [10.5, 10.5, 29.0], "elements": "O O O Si O Si Si Si Si O O O Si O O Si O O Si O Si O O Si O Si O Si O Si O O O O O Si O O Si O Si O O O O O O Si O O O O O O O Si O Si Si Si Si O Si O O O O O Si O O O O Hf O Hf Hf O O O O O O O O O Hf Hf O O O Hf O Hf O O O O Hf O Hf O O O Hf O Hf Hf O O O O Hf Hf Hf O Hf Hf O Hf O O O Hf Hf Hf O O O Hf O Hf O O O O O O O O Hf O O O O O O Ce O O Sr O Sr O O O O O Sr O Ce Ce Sr Ce", "tags": "10100111100101111100001100001000111111010101001000010001111010110101010022122122122221112121112222212211211121221221111211112212122111212111122211111111111111111111", "positions_angstrom": [[3.128, 5.599, 9.687], [8.64, 5.703, 7.531], [1.794, 9.809, 9.317], [5.654, 4.928, 6.721], [6.681, 10.021, 8.83], [6.143, 1.004, 9.109], [4.249, 6.374, 16.651], [3.271, 9.311, 16.577], [1.754, 4.903, 9.216], [6.353, 4.644, 8.167], [8.553, 8.902, 7.412], [6.278, 3.74, 17.363], [1.719, 0.686, 8.512], [5.822, 3.814, 11.201], [5.967, 1.375, 16.034], [8.628, 1.11, 10.649], [5.019, 0.783, 10.277], [8.147, 0.955, 12.167], [2.967, 1.622, 5.943], [2.766, 3.223, 5.632], [8.082, 9.222, 8.91], [2.188, 3.916, 8.0], [7.63, 7.904, 9.723], [0.915, 2.598, 10.805], [8.873, 7.211, 5.384], [7.969, 4.474, 8.378], [9.904, 9.843, 5.372], [2.728, 4.519, 6.585], [4.701, 9.874, 17.128], [0.227, 0.651, 5.912], [0.451, 7.987, 6.753], [4.494, 1.259, 5.449], [4.586, 1.864, 19.105], [9.883, 2.109, 10.674], [8.176, 4.647, 9.946], [3.394, 7.188, 9.403], [1.719, 1.778, 9.707], [7.922, 4.278, 12.47], [8.563, 2.838, 5.99], [4.054, 2.422, 14.16], [8.208, 5.837, 5.96], [7.417, 1.773, 9.778], [2.876, 1.287, 7.537], [5.775, 0.429, 12.865], [8.455, 3.114, 7.603], [5.592, 3.574, 5.856], [3.68, 7.797, 15.992], [9.53, 8.482, 6.199], [0.432, 0.506, 7.528], [6.58, 5.996, 5.913], [1.726, 0.815, 5.25], [4.999, 7.433, 9.347], [4.114, 5.325, 6.847], [0.811, 6.047, 8.539], [7.326, 1.817, 5.574], [9.636, 7.593, 13.884], [5.657, 8.867, 11.404], [4.904, 10.32, 11.624], [6.182, 7.645, 10.442], [1.43, 6.865, 7.287], [7.111, 4.817, 11.186], [1.761, 5.754, 6.136], [6.13, 10.333, 16.5], [0.957, 4.181, 10.415], [8.563, 4.352, 5.304], [0.992, 10.202, 13.077], [5.712, 1.647, 7.688], [2.751, 7.84, 10.761], [5.797, 2.002, 6.117], [8.626, 8.589, 13.062], [2.737, 7.598, 7.918], [9.898, 2.016, 5.608], [8.215, 3.012, 21.936], [9.689, 10.011, 23.321], [4.514, 5.243, 15.536], [9.69, 3.011, 23.321], [1.851, 8.261, 22.218], [7.014, 8.262, 20.063], [0.484, 4.759, 23.688], [2.964, 6.511, 21.933], [6.939, 1.137, 20.17], [5.685, 6.513, 21.739], [8.543, 1.262, 23.749], [3.292, 4.761, 23.747], [8.213, 6.514, 21.937], [6.5, 6.324, 11.309], [3.02, 3.069, 19.169], [0.323, 10.374, 15.422], [0.484, 8.262, 23.691], [7.256, 10.269, 17.691], [5.684, 10.011, 21.74], [8.058, 10.061, 19.532], [1.08, 1.731, 14.957], [6.209, 3.094, 19.411], [0.438, 3.01, 21.733], [5.733, 1.261, 23.696], [2.967, 3.011, 21.932], [8.544, 8.263, 23.75], [4.438, 3.01, 23.323], [0.798, 3.138, 18.418], [7.102, 1.262, 22.225], [3.291, 1.262, 23.746], [9.345, 4.217, 16.133], [0.606, 6.355, 18.422], [7.103, 4.762, 22.223], [9.651, 8.731, 19.472], [2.494, 6.575, 19.449], [0.768, 10.055, 19.22], [0.435, 10.01, 21.734], [4.275, 7.471, 19.523], [0.436, 6.512, 21.734], [8.545, 4.764, 23.748], [9.554, 6.604, 19.578], [7.1, 8.263, 22.226], [1.854, 4.76, 22.218], [1.514, 2.464, 12.282], [4.836, 3.193, 16.019], [2.446, 1.259, 13.641], [3.132, 3.213, 17.127], [4.435, 10.011, 23.324], [0.053, 0.064, 17.33], [8.216, 2.93, 18.826], [2.081, 4.732, 20.153], [6.015, 6.514, 19.45], [1.852, 1.262, 22.217], [9.689, 6.512, 23.32], [6.91, 4.867, 20.192], [5.733, 4.76, 23.693], [5.672, 6.627, 17.385], [4.436, 6.51, 23.323], [5.688, 3.01, 21.739], [7.608, 10.104, 13.677], [6.58, 3.659, 14.766], [9.656, 0.82, 19.732], [3.291, 8.261, 23.745], [1.764, 8.353, 20.141], [0.484, 1.262, 23.688], [1.376, 5.317, 14.982], [8.948, 0.424, 14.854], [1.965, 1.161, 19.995], [9.892, 2.937, 19.817], [2.963, 10.012, 21.933], [8.212, 10.012, 21.936], [5.732, 8.261, 23.698], [2.358, 9.38, 17.885], [2.584, 10.016, 15.27], [9.598, 4.806, 20.272], [7.606, 5.424, 16.306], [4.551, 4.454, 19.37], [8.75, 6.434, 14.607], [2.272, 7.333, 14.039], [9.063, 10.161, 9.893], [10.108, 4.529, 13.447], [0.052, 8.381, 15.0], [3.365, 10.354, 12.12], [0.211, 7.038, 12.773], [2.97, 5.969, 17.562], [8.067, 6.348, 18.255], [4.256, 10.011, 19.692], [6.543, 9.425, 15.234], [1.08, 4.576, 16.797], [6.172, 2.753, 12.992], [8.389, 1.998, 16.676], [1.216, 9.239, 11.28]]}, "structure_after_r2SCAN": {"cell_angstrom": [10.5, 10.5, 29.0], "elements": "O O O Si O Si Si Si Si O O O Si O O Si O O Si O Si O O Si O Si O Si O Si O O O O O Si O O Si O Si O O O O O O Si O O O O O O O Si O Si Si Si Si O Si O O O O O Si O O O O Hf O Hf Hf O O O O O O O O O Hf Hf O O O Hf O Hf O O O O Hf O Hf O O O Hf O Hf Hf O O O O Hf Hf Hf O Hf Hf O Hf O O O Hf Hf Hf O O O Hf O Hf O O O O O O O O Hf O O O O O O Ce O O Sr O Sr O O O O O Sr O Ce Ce Sr Ce", "tags": "10100111100101111100001100001000111111010101001000010001111010110101010022122122122221112121112222212211211121221221111211112212122111212111122211111111111111111111", "positions_angstrom": [[3.127, 5.581, 9.698], [8.64, 5.703, 7.531], [1.809, 9.829, 9.348], [5.654, 4.928, 6.721], [6.681, 10.021, 8.83], [6.132, 1.002, 9.106], [4.19, 6.215, 16.196], [3.168, 9.047, 16.115], [1.749, 4.9, 9.204], [6.353, 4.644, 8.167], [8.553, 8.902, 7.412], [6.262, 3.662, 17.062], [1.719, 0.686, 8.512], [5.709, 3.818, 11.077], [5.852, 1.118, 15.793], [8.633, 1.113, 10.605], [5.006, 0.771, 10.269], [8.132, 0.909, 12.105], [2.967, 1.622, 5.943], [2.766, 3.223, 5.632], [8.082, 9.222, 8.91], [2.188, 3.916, 8.0], [7.66, 7.883, 9.702], [0.904, 2.614, 10.759], [8.873, 7.211, 5.384], [7.969, 4.474, 8.378], [9.904, 9.843, 5.372], [2.728, 4.519, 6.585], [4.614, 9.52, 16.738], [0.227, 0.651, 5.912], [0.451, 7.987, 6.753], [4.494, 1.259, 5.449], [4.579, 1.673, 18.556], [9.859, 2.148, 10.685], [8.164, 4.652, 9.942], [3.457, 7.157, 9.356], [1.692, 1.829, 9.646], [7.797, 4.143, 12.398], [8.563, 2.838, 5.99], [4.052, 2.351, 13.931], [8.208, 5.837, 5.96], [7.398, 1.789, 9.774], [2.876, 1.287, 7.537], [5.792, 0.284, 12.786], [8.455, 3.114, 7.603], [5.592, 3.574, 5.856], [3.559, 7.569, 15.407], [9.53, 8.482, 6.199], [0.432, 0.506, 7.528], [6.58, 5.996, 5.913], [1.726, 0.815, 5.25], [5.066, 7.336, 9.217], [4.114, 5.325, 6.847], [0.811, 6.047, 8.539], [7.326, 1.817, 5.574], [9.877, 7.443, 13.674], [5.64, 8.803, 11.288], [4.873, 10.235, 11.569], [6.198, 7.585, 10.36], [1.43, 6.865, 7.287], [7.035, 4.767, 11.134], [1.761, 5.754, 6.136], [6.055, 10.052, 16.192], [0.931, 4.204, 10.392], [8.563, 4.352, 5.304], [0.846, 10.342, 12.867], [5.712, 1.647, 7.688], [2.946, 7.798, 10.757], [5.797, 2.002, 6.117], [8.798, 8.387, 12.822], [2.737, 7.598, 7.918], [9.898, 2.016, 5.608], [8.205, 2.775, 21.553], [9.679, 9.774, 22.938], [4.432, 5.057, 15.083], [9.681, 2.774, 22.938], [1.842, 8.024, 21.835], [7.003, 8.009, 19.683], [0.475, 4.522, 23.306], [2.955, 6.274, 21.55], [6.872, 0.893, 19.793], [5.676, 6.276, 21.356], [8.534, 1.025, 23.366], [3.283, 4.524, 23.364], [8.203, 6.277, 21.554], [6.459, 6.29, 11.284], [2.964, 2.832, 18.835], [0.317, 10.23, 15.283], [0.474, 8.025, 23.308], [7.163, 10.002, 17.385], [5.675, 9.774, 21.357], [8.033, 9.826, 19.203], [0.972, 1.7, 14.824], [6.172, 2.87, 19.101], [0.428, 2.773, 21.35], [5.723, 1.024, 23.313], [2.957, 2.774, 21.55], [8.534, 8.026, 23.367], [4.429, 2.773, 22.94], [0.764, 2.904, 18.08], [7.092, 1.025, 21.842], [3.282, 1.025, 23.363], [9.288, 3.983, 15.862], [0.569, 6.123, 18.085], [7.094, 4.525, 21.84], [9.624, 8.495, 19.152], [2.486, 6.361, 19.073], [0.716, 9.826, 18.926], [0.426, 9.773, 21.351], [4.259, 7.263, 19.133], [0.426, 6.275, 21.351], [8.535, 4.527, 23.366], [9.528, 6.372, 19.251], [7.09, 8.026, 21.843], [1.844, 4.523, 21.835], [1.53, 2.527, 12.222], [4.826, 2.944, 15.843], [2.382, 1.208, 13.558], [3.058, 3.084, 16.794], [4.426, 9.774, 22.941], [-0.115, -0.03, 17.137], [8.158, 2.689, 18.502], [2.046, 4.512, 19.757], [5.978, 6.286, 19.06], [1.843, 1.025, 21.834], [9.679, 6.275, 22.938], [6.89, 4.657, 19.81], [5.723, 4.524, 23.31], [5.61, 6.457, 16.947], [4.426, 6.273, 22.94], [5.678, 2.773, 21.356], [7.699, 9.861, 13.448], [6.614, 3.379, 14.589], [9.616, 0.602, 19.504], [3.281, 8.024, 23.362], [1.77, 8.14, 19.753], [0.474, 1.025, 23.306], [1.371, 4.856, 14.565], [8.946, 0.241, 14.636], [2.002, 0.916, 19.615], [9.843, 2.708, 19.475], [2.954, 9.775, 21.551], [8.203, 9.775, 21.554], [5.722, 8.024, 23.315], [2.178, 9.078, 17.372], [2.57, 10.034, 14.955], [9.545, 4.576, 19.932], [7.614, 5.263, 15.956], [4.502, 4.222, 19.046], [9.061, 6.154, 14.228], [2.863, 6.104, 13.242], [9.06, 10.185, 9.847], [9.964, 3.864, 13.441], [0.0, 8.301, 14.901], [3.334, 10.295, 12.054], [0.64, 7.197, 12.612], [2.952, 5.816, 17.16], [8.042, 6.132, 17.873], [4.247, 9.804, 19.3], [6.557, 9.178, 14.93], [1.067, 4.373, 16.494], [6.102, 2.582, 12.789], [8.291, 1.781, 16.391], [1.303, 9.093, 11.35]]}, "run_times": ["melt and quench of 2 cells with the learned potential PET-MAD, 64 runs (164 atoms): 2,319 to 6,924 s each on 4 vCPUs (AMD EPYC, Intel Xeon).", "r²SCAN relaxation, 128 runs (164 atoms): 512 to 8,379 s each on 16 vCPUs (AMD EPYC, Intel Xeon).", "HSE06 single point, 4 runs (164 atoms): 915 to 1,430 s each on 16 vCPUs (Intel Xeon)."]}